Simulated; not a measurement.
{"formula": "Y2RuO6", "space_group": "P2_1/c", "property": "phonon spectrum", "method": {"name": "harmonic phonons by finite displacements in r²SCAN", "program": "The DFT code for the forces and phonopy 4.13 for the interpolation, with our own scripts for the force constants and sums", "known_error": "In our tests of r²SCAN on magnetic insulators, mostly with a U, the highest optical frequency at Γ, without any longitudinal shift, was typically 1% from the measured one and at worst 35% (17 crystals), and the entropy, which lacks the spins' part, up to 22% too low (4)."}, "notes": ["The force constants are from frozen waves at 8 distinct wavevectors, on a superlattice that is at least 10 Å across.", "The sums over the modes are given whether or not the crystal survives to each temperature, and leave out anharmonicity, thermal expansion and the spins' part.", "An instability between the calculated wavevectors could be missed, as could a weak one to a uniform strain.", "The Debye temperature is that of a Debye spectrum with the same mean frequency, and can lie far from the usual one, which rests on the sound waves.", "The dispersion's lines are in the reciprocal axes of the conventional cell, and run from Γ up to the wave that doubles the primitive cell. A point with * is interpolated, which is least sure for the lowest branches, and can make a real mode imaginary. Without the LO–TO splitting, its longitudinal modes may be too low at ζ = 0, and any interpolated point is less sure.", "Wavevectors q are in the reciprocal axes of the conventional cell.", "The remaining notes are on the crystal's structure and ground state.", "r²SCAN can choose the wrong magnetic order, or give one to a crystal that really has none."], "caution": "Some of these results are doubtful; see the notes after them.", "structure": {"cell": {"a": 5.336, "b": 5.832, "c": 8.641, "beta": 121.14}, "sites": [["Y", "4e", 0.3015, 0.0948, 0.7595], ["Ru", "2a", 0, 0, 0], ["O", "4e", 0.083, 0.0592, 0.2358], ["O", "4e", 0.2207, 0.7245, 0.0792], ["O", "4e", 0.3561, 0.1647, 0.056]], "relaxed_in": "r²SCAN", "starting_structure": "a calculated one from the Alexandria database"}, "values": {"has_imaginary_modes": false, "highest_frequency_cm-1": 709, "optical_frequencies_at_gamma_cm-1": [77, 106, 113, 121, 128, 140, 153, 164, 167, 174, 183, 193, 202, 210, 213, 225, 245, 245, 280, 285, 297, 302, 324, 338, 338, 353, 356, 381, 389, 407, 422, 432, 442, 442, 446, 459, 464, 506, 521, 525, 546, 554, 557, 571, 581, 602, 604, 623, 657, 679, 709], "frequencies_at_zone_boundary_cm-1": {"q = (0, 1/2, 1/2)": [41, 41, 78, 78, 120, 120, 121, 121, 147, 147, 169, 169, 180, 180, 191, 191, 202, 202, 222, 222, 270, 270, 282, 282, 321, 321, 331, 331, 364, 364, 397, 397, 422, 422, 427, 427, 444, 444, 490, 490, 495, 495, 544, 544, 545, 545, 583, 583, 585, 585, 666, 666, 693, 693], "q = (0, 0, 1/2)": [56, 56, 71, 71, 92, 92, 139, 139, 143, 143, 158, 158, 175, 175, 202, 202, 213, 213, 237, 237, 259, 259, 286, 286, 301, 301, 351, 351, 356, 356, 392, 392, 429, 429, 434, 434, 448, 448, 462, 462, 509, 509, 548, 548, 550, 550, 573, 573, 596, 596, 634, 634, 704, 704], "q = (1/2, 1/2, 0)": [62, 62, 88, 88, 110, 110, 122, 122, 140, 140, 153, 153, 166, 166, 192, 192, 197, 197, 233, 233, 266, 266, 299, 299, 307, 307, 333, 333, 358, 358, 416, 416, 418, 418, 434, 434, 447, 447, 485, 485, 495, 495, 539, 539, 550, 550, 610, 610, 630, 630, 646, 646, 667, 667], "q = (0, 1/2, 0)": [64, 64, 81, 81, 121, 121, 140, 140, 145, 145, 154, 154, 167, 167, 191, 191, 202, 202, 227, 227, 266, 266, 290, 290, 320, 320, 341, 341, 366, 366, 394, 394, 410, 410, 430, 430, 445, 445, 483, 483, 503, 503, 537, 537, 566, 566, 571, 571, 620, 620, 643, 643, 687, 687], "q = (1/2, 0, 1/2)": [66, 66, 88, 88, 100, 100, 120, 120, 142, 142, 159, 159, 174, 174, 187, 187, 215, 215, 236, 236, 266, 266, 286, 286, 305, 305, 336, 336, 348, 348, 402, 402, 418, 418, 440, 440, 455, 455, 464, 464, 500, 500, 537, 537, 574, 574, 574, 574, 632, 632, 636, 636, 687, 687], "q = (1/2, 0, 0)": [67, 75, 91, 94, 97, 110, 112, 122, 136, 143, 146, 152, 182, 182, 190, 192, 206, 208, 224, 232, 252, 266, 279, 294, 299, 315, 332, 338, 341, 362, 411, 412, 413, 420, 441, 445, 453, 456, 462, 471, 489, 513, 528, 537, 545, 562, 564, 586, 618, 620, 667, 671, 679, 679], "q = (1/2, 1/2, 1/2)": [72, 72, 98, 98, 100, 100, 126, 126, 129, 129, 156, 156, 160, 160, 187, 187, 210, 210, 228, 228, 272, 272, 285, 285, 311, 311, 330, 330, 359, 359, 420, 420, 422, 422, 425, 425, 444, 444, 489, 489, 493, 493, 557, 557, 557, 557, 602, 602, 604, 604, 654, 654, 675, 675]}, "dispersion_cm-1": {"(ζ, 0, 0)": {"ζ = 0": [0, 0, 0, 77, 106, 113, 121, 128, 140, 153, 164, 167, 174, 183, 193, 202, 210, 213, 225, 245, 245, 280, 285, 297, 302, 324, 338, 338, 353, 356, 381, 389, 407, 422, 432, 442, 443, 446, 459, 464, 506, 521, 525, 546, 554, 557, 571, 581, 602, 604, 623, 657, 679, 709], "ζ = 1/4*": [49, 55, 77, 93, 98, 109, 119, 126, 139, 145, 158, 164, 164, 178, 193, 202, 210, 211, 233, 237, 246, 266, 281, 296, 304, 314, 340, 344, 350, 359, 394, 397, 421, 422, 430, 439, 442, 455, 462, 463, 501, 513, 526, 537, 547, 567, 569, 589, 617, 622, 625, 653, 681, 701], "ζ = 1/2": [67, 75, 91, 94, 97, 110, 112, 122, 136, 143, 146, 152, 182, 182, 190, 192, 206, 208, 224, 232, 252, 266, 279, 294, 299, 315, 332, 338, 341, 362, 411, 412, 413, 420, 441, 445, 453, 456, 462, 471, 489, 513, 528, 537, 545, 562, 564, 586, 618, 620, 667, 671, 679, 679]}, "(0, ζ, 0)": {"ζ = 0": [0, 0, 0, 77, 106, 113, 121, 128, 140, 153, 164, 167, 174, 183, 193, 202, 210, 213, 225, 245, 245, 280, 285, 297, 302, 324, 338, 338, 353, 356, 381, 389, 407, 422, 432, 442, 443, 446, 459, 464, 506, 521, 525, 546, 554, 557, 571, 581, 602, 604, 623, 657, 679, 709], "ζ = 1/4*": [43, 45, 74, 82, 107, 112, 122, 126, 144, 151, 157, 163, 168, 181, 194, 201, 203, 211, 224, 241, 257, 272, 278, 295, 311, 330, 330, 346, 359, 364, 381, 394, 408, 422, 430, 433, 446, 446, 465, 481, 494, 517, 528, 546, 557, 560, 568, 579, 603, 618, 640, 658, 667, 705], "ζ = 1/2": [64, 64, 81, 81, 121, 121, 140, 140, 145, 145, 154, 154, 167, 167, 191, 191, 202, 202, 227, 227, 266, 266, 290, 290, 320, 320, 341, 341, 366, 366, 394, 394, 410, 410, 430, 430, 445, 445, 483, 483, 503, 503, 537, 537, 566, 566, 571, 571, 620, 620, 643, 643, 687, 687]}, "(0, 0, ζ)": {"ζ = 0": [0, 0, 0, 77, 106, 113, 121, 128, 140, 153, 164, 167, 174, 183, 193, 202, 210, 213, 225, 245, 245, 280, 285, 297, 302, 324, 338, 338, 353, 356, 381, 389, 407, 422, 432, 442, 443, 446, 459, 464, 506, 521, 525, 546, 554, 557, 571, 581, 602, 604, 623, 657, 679, 709], "ζ = 1/4*": [29, 38, 46, 78, 96, 107, 128, 136, 139, 152, 160, 162, 174, 181, 197, 203, 211, 217, 224, 243, 250, 275, 279, 298, 299, 311, 346, 347, 354, 357, 387, 391, 416, 426, 431, 441, 444, 446, 461, 463, 505, 517, 534, 548, 549, 564, 565, 585, 590, 604, 625, 648, 691, 708], "ζ = 1/2": [56, 56, 71, 71, 92, 92, 139, 139, 143, 143, 158, 158, 175, 175, 202, 202, 213, 213, 237, 237, 259, 259, 286, 286, 301, 301, 351, 351, 356, 356, 392, 392, 429, 429, 434, 434, 448, 448, 462, 462, 509, 509, 548, 548, 550, 550, 573, 573, 596, 596, 634, 634, 704, 704]}}, "density_of_states": {"bin_width_cm-1": 40, "percent_of_modes": [0, 4, 7, 10, 8, 7, 6, 6, 6, 3, 9, 6, 5, 6, 6, 4, 4, 2]}, "mean_frequency_cm-1": 346, "mean_frequency_by_element_cm-1": {"Y": 164, "Ru": 263, "O": 420}, "debye_temperature_of_the_mean_frequency_K": 664, "widest_gap_cm-1": 12, "branch_groups": [{"branches": 30, "range_cm-1": [0, 368], "kinetic_energy_percent": {"O": 46, "Y": 39, "Ru": 15}}, {"branches": 24, "range_cm-1": [380, 709], "kinetic_energy_percent": {"O": 92}}], "zero_point_energy_meV_per_atom": 64.3, "vibrational_free_energy_meV_per_atom": {"50 K": 64, "100 K": 62, "200 K": 53, "298 K": 36, "600 K": -52, "1000 K": -225}, "vibrational_entropy_J_per_K_mol_atoms": {"50 K": 1.4, "100 K": 5.1, "200 K": 13.1, "298 K": 20.0, "600 K": 35.1, "1000 K": 47.3}, "isochoric_heat_capacity_J_per_K_mol_atoms": {"50 K": 3.1, "100 K": 7.9, "200 K": 15.3, "298 K": 19.3, "600 K": 23.2, "1000 K": 24.3}, "isochoric_specific_heat_at_298_K_J_per_g_K": 0.464, "mean_on_site_force_constant_N_per_m": {"Y": 181, "Ru": 613, "O": 190}, "rms_displacement_along_one_axis_at_298_K_Å": {"Y": 0.083, "Ru": 0.072, "O": 0.089}, "rms_displacement_along_one_axis_at_0_K_Å": {"Y": 0.039, "Ru": 0.033, "O": 0.057}, "rms_displacement_by_axis_at_298_K_Å": {"Y": {"a": 0.083, "b": 0.072, "c": 0.085}, "Ru": {"a": 0.069, "b": 0.072, "c": 0.072}, "O": {"a": 0.089, "b": 0.085, "c": 0.087}}}, "ground_state": {"method": "r²SCAN", "program": "dft", "energy_above_hull_meV_per_atom": 85, "magnetic_order": "antiferromagnetic"}, "notes_on_the_results": {"notes": ["With so small a gap the electrons are smeared by 0.15 eV, as a metal's are, which can put some of them across it.", "The band gap in r²SCAN is too small for Born charges, so the LO–TO splitting is left out near Γ, and the top of each band of modes may be too low. So may the highest frequency, and any gap between the bands may be too wide or not be real.", "The zone's boundary is listed only where a wave doubles the cell. The softest mode there has 54% of its kinetic energy on Y, 29% on Ru and 16% on O.", "The forces are those of its calculated antiferromagnetic order at 0 K.", "The remaining notes are on the crystal's structure and ground state.", "Without a U, the gap in r²SCAN of a compound with moments on an open d shell can be several times too narrow.", "The ground state leaves out spin–orbit coupling, which is strong on Ru, and can change or remove the moments, and with them the order and any gap."]}, "run_times": {"this_property": ["r²SCAN single point, 132 runs (spin-polarised): from 38 s (36 atoms, 96 k-points) to 3.6 min (72 atoms, 48 k-points) on 16 vCPUs, summing to 4.1 h.", "phonopy, phonon spectrum and thermal properties from given force constants (18 atoms): 2 s on 4 vCPUs (AMD EPYC).", "phonopy, phonon density of states from given force constants (18 atoms): 2 s on 4 vCPUs (AMD EPYC).", "phonopy, phonon dispersion from given force constants (18 atoms): 1 s on 4 vCPUs (AMD EPYC).", "Together these used 66 vCPU-hours."]}}